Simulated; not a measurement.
{"formula": "BiTeI", "space_group": "P3m1", "property": "second-order optical susceptibility", "method": {"name": "r²SCAN perturbation theory to third order, for the electrons at low frequency with the ions held, on the structure from r²SCAN+rVV10", "program": "The DFT code, with our own scripts for the figures over directions", "known_error": "In our tests on CdTe, ZnGeP₂, GaAs and ZnO, whose gaps in r²SCAN are under 1.5 eV, the largest entries were 1.2, 1.2, 1.35 and 3.2 times those measured with infrared light (ZnO's by Zu et al., arXiv:2304.14532), and a smaller entry was far rougher."}, "notes": ["The response has local fields but no excitons, and keeps r²SCAN's own gap, which is about 1.5 eV on its k-mesh, though a mesh can miss the band edges.", "d is half of χ⁽²⁾, in Voigt's notation with x along a and z along c. Symmetry, and Kleinman's at low frequency, gives the entries that aren't listed, and all change sign in the inverted crystal.", "A powder's d is Kurtz and Perry's root mean square over orientations, which ignores phase matching. The largest d is a size, without its sign.", "If spin–orbit coupling, which this response leaves out, makes the real gap narrower than r²SCAN's is without it, the electrons' response is probably larger, and if it closes or inverts the gap these values don't hold.", "Where a cation has a lone pair, as Pb, Bi and Sn can, r²SCAN can greatly overstate the polar distortion, as it did in PbTiO₃ and Sn₂P₂S₆.", "The tests that give the known error had no compound of Bi.", "The remaining notes are on the crystal's structure and ground state.", "The ground state's two gaps alone don't show whether spin–orbit coupling has inverted the bands.", "Without spin–orbit coupling, the gap in r²SCAN+rVV10 of a compound of Pb, Bi or Po can be far wider than the real one, as it is in PbTe and Bi₂Te₃.", "With spin–orbit coupling a gap in r²SCAN+rVV10 is usually too narrow, unless the bands are inverted, so it needn't be nearer the real one than the gap without."], "structure": {"cell": {"a": 4.357, "c": 7.012}, "sites": [["Bi", "1a", 0, 0, 0], ["Te", "1b", "1/3", "2/3", 0.2426], ["I", "1c", "2/3", "1/3", 0.7005]], "relaxed_in": "r²SCAN+rVV10", "starting_structure": "a calculated one from the Materials Project"}, "values": {"powder_d_pm_per_V": 61.6, "largest_d_with_pump_and_harmonic_polarised_alike_pm_per_V": 92.0, "light_polarised_for_that_d": "at θ = 64° from z and φ = −30° from x", "d_pm_per_V": {"d31": -51.9, "d22": -51.1, "d33": 3.77}, "refractive_indices_for_light_polarised": {"across c": 3.471, "along c": 2.709}, "miller_ratio_pm_per_V": 0.072}, "ground_state": {"method": "r²SCAN+rVV10", "program": "dft", "energy_above_hull_meV_per_atom": 0, "magnetic_order": "none"}, "notes_on_the_results": {"notes": ["Miller's ratio is the powder's d over the cube of the mean linear susceptibility. The run bounds its own numerical error at 0.63 pm/V in an entry of d."]}, "run_times": {"this_property": ["r²SCAN DFPT Raman tensors and χ⁽²⁾ with their ground state (3 atoms, 144 k-points, 847-point k-mesh for the density and further k-points of its own for the field's response): 78 s on 16 vCPUs (AMD EPYC)."]}}